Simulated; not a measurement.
{"film": "amorphous In–W oxide (In:W = 14:1)", "defect": "one H in an oxygen vacancy", "series": "Single H atoms in oxygen vacancies in amorphous In–W oxide (In:W = 14:1), from site to site", "method": "Plane-wave PAW DFT in our DFT code, at the one k-point (¼, ¼, ¼) and at the film's own fixed lattice. r²SCAN found the structures, with the middle of a smooth cutoff at 330 eV in the searches and then at 540 eV. HSE06, DD-PBE0 and HISS are single points at those structures, at 510 eV. DD-PBE0 has 1/ε∞ = 0.24 of exact exchange, by the film's calculated ε∞, and HISS is a double range-separated hybrid. An even number of electrons was relaxed without spin, and then tested for a lower magnetic state in r²SCAN, but in the hybrids' single points only at saddles with a narrow gap, and where W has about a fifth or more of r²SCAN's highest filled level. \"HSE06, relaxed\" is no single point, but has each structure converged again in HSE06. At each charge DFT relaxed starting structures about the site, and for a full shell that stayed there a learned potential proposed more. The lowest form at the site was taken, which needn't be the lowest in the cell. Where hops were searched, it then settled, step by step, into any lower minimum that it reaches with its electrons kept, either over less than 0.2 eV or, if that minimum is no hop away, by a way no higher than its lowest hop. Values are for the settled form unless they say otherwise. No search was made for single electrons on one or two W ions, which r²SCAN may not hold. Only forms with the H on metal were searched, and a hydroxyl beside trapped electrons may lie lower, as one did by 1.1 eV in r²SCAN in a cell of amorphous SnO₂. Further electrons count as the defect's if a metal within 4.2 Å of the H has a good share of them, so their trap may be a new bond beside it. Some starts at −1 moved metals, an O or the H by 1 to 3 Å to make room for one, and how fast such a form arises is unknown. The learned potential followed up only the first round of those starts, and only where that gave a new or lower form. A formation energy has the Fermi level at the conduction edge, counts O from ½O₂ and H from ½H₂ at rest, and has Kumagai and Oba's correction for a charge's images. A level (q/q′) is the Fermi level at which those charges tie. Levels are counted from the same method's conduction edge in the perfect cell, with its atoms at rest, so a negative one is in the gap and a positive one in the band. That edge is at Γ, from a 2×2×2 mesh. Electrons that spread over more than a quarter of the atoms are the band's, and give no value. Atoms' shares and charges, lengths and harmonic wavenumbers are r²SCAN's. A free energy adds the ideal gas and three modes for each atom that comes or goes, and no other change in the film's vibrations or edges. To see whether the glass itself had relaxed, each full shell's form was undone, with any missing O put back in the best of up to 25 holes. A form one hop away wasn't, and may include such a gain. It's the end of one of the lowest few hops, and others may end lower. A metal counts as bonded to O and to H within 2.65 and 2.45 Å for In and 2.55 and 2.25 Å for W. A bond to O is broken or made if it passes that by 0.15 Å on both sides. Coordinates are in Å from the O, the vacant site, the H or the middle of two H.", "film's_making": "The film is modelled by 6 cubic and periodic cells of 156 atoms, with no surface and no hydrogen of their own. They're fully oxidised (In at +3, W at +6), so no cation dopes them, and they have no carriers. A learned potential cooled each from a melt, at 30 K/ps from 1,900 to 700 K, at no pressure. Its cations began mixed at random, and cells so small can't show whether they would separate. 1 more of this film's cells was dropped for beginning to crystallise. r²SCAN relaxed the cells to zero pressure, though a cube keeps a shear stress, mostly of 1 to 2 GPa, and aged them: it put a vacancy (neutral, and +2) or a proton at each O, or a hydride beside each metal atom, relaxed, undid that and relaxed again, and kept forms that were over 0.04 eV lower with no O–O or metal–metal bond. A wider search can still find lower ones. A sputtered or ALD film isn't made so, and its structure may differ.", "known_errors": "A random sample of defects was repeated, across some tens of amorphous oxides of In or Sn with various other cations. At the same structures, 34 r²SCAN levels differed in VASP by 0.03 eV, and 70 formation energies by 0.05 (root mean squares; 2 and 4% of the gap). From each method's conduction edge, 136 levels lay on average 0.53 eV higher in r²SCAN than in the RPA with G₀W₀'s edge, and 0.38 higher in HSE06 (20 and 14% of G₀W₀'s gap). DD-PBE0's and HISS's differed from the RPA's by 2 and 4% of it (root mean squares), though their gaps are 19 and 23% wider. None of those was a one-electron level, or that of a hydroxyl's own search. The following tests are of the same methods in amorphous In–Ga–Zn oxides, and not in this film. At 34 sites r²SCAN's search was repeated with twice the effort and another seed. Of their 60 forms, 49 kept their energy within 0.05 eV. Seven came out lower, by up to 0.4 eV (about 30% of r²SCAN's gap), and four higher, by up to 0.75. Forms in five compositions were relaxed again in cells eight times as large, in r²SCAN at the lower cutoff and with no new search. Some bare vacancies then gave their electrons to the band, and fell by 0.4 to 1.5 eV (30% of r²SCAN's gap or more), so the small cell can hold forms that a film wouldn't. They were all three neutral ones whose filled level lay within 0.3 eV of the conduction edge, three of 13 from there to 0.7, and seven of nine at +1 within 0.6, but none of 13 deeper forms. With electrons kept at the defect, 39 levels moved by 0.05 eV (root mean square; 4% of that gap), and 81 formation energies by 0.06, but 20 others, in which more than five atoms move over 0.5 Å, by 0.18 (15%). Those tests were made before starts that rearrange the film were added at −1. With about twice the starts, that form's energy then stayed within 0.05 eV at 11 of 16 sites, fell at two, by up to 0.7 eV (about half of r²SCAN's gap), and rose at three, by up to 0.5. In cells eight times as large, 20 forms with two electrons trapped beside one H were relaxed again too. Five of the nine whose filled level lay over r²SCAN's conduction edge or within 0.3 eV of it gave them to the band, but none of 11 deeper ones. With their electrons kept, their levels moved by 0.05 eV (root mean square; 3% of r²SCAN's gap).", "lab_check": "Nothing that this method gives for defects in this film has been checked against measurements. Against six measured amorphous oxides with Sn or Mg, HSE06's gaps were on average 31% too narrow, and HISS's and DD-PBE0's 12 and 15% off (root mean squares). What follows is of the same method in oxides of In, Ga and Zn alone. We found no measured thermodynamic level or formation energy of this defect in an amorphous film, so those and their trends with composition are unchecked. In crystalline ZnO, r²SCAN makes H on an O site a shallow donor, as is observed. Five of hydrogen's harmonic wavenumbers in crystalline ZnO and In₂O₃ were 5.3% from measured ones in r²SCAN (root mean square, with the stretches' anharmonicity taken out), which just misses our bar of 5%. This defect's two were 8% low and 5% high. HSE06's gap of amorphous InGaZnO₄ is 21% under measured ones, and DD-PBE0's and HISS's are 8 to 9% over.", "cell": {"atoms": "In56 W4 O96", "side_Å": 12.72, "film's_density_g/cm³": 7.04}, "site": "cell 2, site 130 (In4), an O that was chosen at random, apart from its cell's others", "that_O_in_the_perfect_film": {"its_metals_(and_how_many_O_each_has)": "In at 2.10 Å (6 O), In at 2.11 Å (5 O), In at 2.14 Å (6 O), In at 2.34 Å (6 O)", "Bader_charge_e": -1.26, "electron's_potential_energy_over_the_mean_at_O_eV": 0.08, "atoms_within_3.5_Å_xyz": "O 0.00 0.00 0.00; In -1.13 0.89 -1.53; In -1.38 0.19 1.59; In 1.30 1.66 0.39; In -0.08 -2.30 -0.43; O -0.05 -1.69 1.84; O -1.72 -1.36 -1.40; O 2.34 -0.22 1.39; O 0.09 2.57 -1.07; O -2.25 1.71 0.31; O 2.56 0.88 -1.17; O 0.42 0.55 -3.16; O 1.94 -2.69 0.00; W 1.65 -1.53 2.49; O 0.79 2.12 2.52; In 3.20 -1.19 -0.66"}, "cell's_gap_eV": {"r²SCAN": 1.27, "HSE06": 2.22, "DD-PBE0": 2.82, "HISS": 3.14, "HSE06, relaxed": 2.28}, "calculated_static_permittivity_in_the_correction": 18.3, "charges": [{"charge": "+1", "starting_structures": "28", "hydrogen_is": "H on metal", "hydrogen": [{"nearest_O_Å": 2.411, "its_metals": "In at 1.82 Å (5 O), In at 1.84 Å (5 O), In at 2.41 Å (5 O)", "Bader_charge_e": -0.44}], "from_the_chosen_site_Å": 0.68, "film's_change": {"furthest_move": "O by 0.82 Å", "move_over_0.5_Å": "1 O", "bonds_broken": "1 In–O", "bonds_made": "2 In–O"}, "atoms_within_3.5_Å_xyz": "H 0.00 0.00 0.00; In 1.28 1.28 0.00; In -1.53 -0.34 0.97; In -1.16 0.53 -2.04; O -0.12 -2.10 1.17; O -1.49 -1.42 -1.26; O 2.26 -0.67 0.85; O 0.15 2.05 -1.60; O -2.29 1.29 -0.25; O 0.83 1.73 2.14; O 2.46 0.40 -1.62; W 1.55 -1.99 1.92; In -0.28 -3.11 -0.90; O -1.75 0.41 2.86", "H's_wavenumbers_cm⁻¹": [1789, 866, 804], "formation_energy_eV": {"r²SCAN": 1.98, "HSE06": 1.88, "DD-PBE0": 2.17, "HISS": 2.44, "HSE06, relaxed": 1.92}, "of_which_the_images'_correction_in_r²SCAN_eV": 0.05, "to_add_for_a_free_energy_eV": {"for its O, against 0.2 bar of O₂": {"100 °C": -0.4}, "for its H, against 0.05 bar of H₂": {"100 °C": 0.33}, "note": "Those two gases can't be in equilibrium together. In H₂, water sets a far lower potential for O, which wasn't calculated."}}, {"charge": "0", "starting_structures": "3, of which 3 gave electrons to the conduction band", "no_form": "r²SCAN found none here, and the hybrids weren't tried."}, {"charge": "−1", "starting_structures": "68, of which 61 gave electrons to the conduction band and 1 trapped their charge elsewhere in the film", "hydrogen_is": "H on metal", "hydrogen": [{"nearest_O_Å": 2.371, "its_metals": "In at 1.80 Å (4 O), In at 1.86 Å (5 O), In at 2.44 Å (5 O)", "Bader_charge_e": -0.43}], "trapped_electrons": {"of_the_highest_filled_level": "In with 4 O has 22% (and gains 0.70 e), In with 5 O has 11% (and gains 0.31 e)", "closest_of_those_metals": "In–In at 3.02 Å, against 3.35 in the perfect film"}, "from_the_chosen_site_Å": 0.87, "film's_change": {"furthest_move": "O by 2.37 Å", "move_over_0.5_Å": "1 O and 1 In", "bonds_broken": "3 In–O", "bonds_made": "2 In–O"}, "atoms_within_3.5_Å_xyz": "H 0.00 0.00 0.00; In -1.47 -0.33 1.00; In 1.35 1.27 -0.14; O -0.10 -2.12 1.05; O 0.53 -1.25 -2.00; In -0.90 0.36 -2.24; O 2.30 -0.72 0.67; O -2.24 1.07 -0.46; O 0.02 2.10 -1.54; O 0.89 1.78 1.93; W 1.58 -2.07 1.77; O 2.51 0.60 -1.85; In -0.25 -3.02 -1.16; O -1.59 0.43 2.86", "H's_wavenumbers_cm⁻¹": [1736, 928, 799], "trapped_electrons'_Kohn–Sham_level_eV": {"r²SCAN": -0.19, "HSE06": -0.65, "DD-PBE0": -1.24, "HISS": -1.09, "HSE06, relaxed": -0.87}, "formation_energy_eV": {"r²SCAN": 5.08, "HSE06": 4.57, "DD-PBE0": 4.31, "HISS": 4.51, "HSE06, relaxed": 4.52}, "of_which_the_images'_correction_in_r²SCAN_eV": 0.06, "to_add_for_a_free_energy_eV": {"for its O, against 0.2 bar of O₂": {"100 °C": -0.4}, "for its H, against 0.05 bar of H₂": {"100 °C": 0.33}, "note": "Those two gases can't be in equilibrium together. In H₂, water sets a far lower potential for O, which wasn't calculated."}}], "level_(+1/−1)_from_the_conduction_edge_eV": {"r²SCAN": 1.55, "HSE06": 1.34, "DD-PBE0": 1.07, "HISS": 1.04, "HSE06, relaxed": 1.3}, "stable_charge_at_the_conduction_edge,_before_any_hop": {"r²SCAN": "+1", "HSE06": "+1", "DD-PBE0": "+1", "HISS": "+1", "HSE06, relaxed": "+1"}, "those_methods_agree_on_it": true, "formation_energy_of_this_site's_vacancy_with_no_H,_before_any_settling_elsewhere,_by_charge_eV": {"+2": {"r²SCAN": 1.47, "HSE06": 1.51, "DD-PBE0": 2.07, "HISS": 2.59, "HSE06, relaxed": 1.6}}, "energy_of_filling_it_from_H₂,_for_each_H,_with_electrons_at_the_conduction_edge_eV": {"from charge +2 to +1": {"r²SCAN": 0.51, "HSE06": 0.38, "DD-PBE0": 0.1, "HISS": -0.15, "HSE06, relaxed": 0.32}}, "notes": ["At charge −1, in r²SCAN, the highest filled level lies over the conduction edge or within 0.3 eV of it, so in a larger cell the band may take its electrons.", "At charge −1, the search's lowest form didn't keep its electrons at the full cutoff, so this is the next that did, which lay 0.99 eV higher in the search.", "At charge −1, a start whose charge was trapped further off, and so doesn't count as this defect's, lay 0.4 eV lower in the search."], "note_on_the_runs": "A run of rough relaxations has up to four, with the time of all and the steps of the longest.", "run_times": ["rough r²SCAN relaxations of a search, in our DFT code, 39 runs (156 atoms): 72 to 1,499 s each on 4 vCPUs (AMD EPYC, Intel Xeon).", "relaxations with a learned potential, and not DFT, 2 runs (156 atoms): 6 to 8 s each on one shared H100.", "r²SCAN relaxation and single point, in our DFT code, 4 runs (156 atoms): 262 to 507 s each on 8 vCPUs (AMD EPYC, Intel Xeon).", "single points in HSE06, DD-PBE0, HISS, with the search for lower states, in our DFT code, 4 runs (156 atoms): 45 to 58 s each on one H100.", "HSE06 relaxation and single point, in our DFT code, 4 runs (156 atoms): 24 to 33 s each on one H100.", "r²SCAN force constants by finite differences, in our DFT code, 3 runs (156 atoms): 161 to 470 s each on 8 vCPUs (AMD EPYC, Intel Xeon).", "the molecule O₂ in each method, in our DFT code (2 atoms): 331 s on 8 vCPUs (AMD EPYC 9755).", "the molecule H₂ in each method, in our DFT code (2 atoms): 312 s on 8 vCPUs (Intel Xeon).", "single points in r²SCAN, HSE06, DD-PBE0, HISS, with the search for lower states, in our DFT code (156 atoms): 179 s on one H100.", "single points in HSE06, with the search for lower states, in our DFT code (156 atoms): 39 s on one H100."]}